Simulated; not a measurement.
{"formula": "Cs2CaPuBr6", "space_group": "Fm-3m", "property": "effective masses", "method": {"name": "r²SCAN+rVV10 without spin–orbit coupling or phonons, as the bare bands' conductivity masses, averaged over each edge's carriers at 300 K", "program": "The DFT code and BoltzTraP2 26.3.1"}, "notes": ["The distance to the next band is the least at one k-point, among the states within 0.1 eV of the edge.", "A density-of-states mass is that of one band with both spins which would hold as many carriers.", "Spin–orbit coupling splits a degenerate valence top, and in our tests on nine cubic crystals made the holes' density-of-states mass 1.8 times lighter.", "The moments are held in their order, which a real crystal may have lost at 300 K. Another order, even of nearly the same energy, can halve or double a heavy mass.", "In reality an actinide's 5f bands are much changed by spin–orbit coupling and by correlation, which are left out, so the figures for any edge that is made of them are only a rough guide.", "The remaining notes are on the crystal's structure and ground state.", "A partly filled 5f shell has several states in r²SCAN, and a calculation can end in one that is up to 0.1 eV per atom above the lowest, with another gap and another ranking of the magnetic orders. In our tests, r²SCAN put plutonium's dihalides, Pu₂Cl₅ and Pu₂Br₅ 50 to 150 meV per atom below mixtures of the metal and the trihalide. That is doubtful, since a study of the phase diagram of Pu and PuCl₃ found no lower chloride (Los Alamos report LADC-5728).", "r²SCAN puts the filled 5f levels of plutonium too high and the empty ones too low, so the real gap may be much wider than r²SCAN's, as it was by 1.5 to 2 eV in our tests of three dioxides. Spin–orbit coupling, which is left out, splits the 5f bands of plutonium, and may change the band gap markedly.", "r²SCAN+rVV10 can choose the wrong magnetic order, or give one to a crystal that really has none."], "caution": "Some of these results are doubtful; see the notes after them.", "structure": {"cell": {"a": 11.526}, "sites": [["Cs", "8c", 0.25, 0.25, 0.25], ["Ca", "4a", 0, 0, 0], ["Pu", "4b", 0.5, 0.5, 0.5], ["Br", "24e", 0.2451, 0, 0]], "relaxed_in": "r²SCAN+rVV10", "starting_structure": "a calculated one from the Alexandria database"}, "values": {"electron_mass_mₑ": 0.38, "electron_density_of_states_mass_mₑ": 0.23, "effective_density_of_conduction_states_at_300_K_per_cm3": 2.8e+18, "conduction_bottom_at": "Γ", "distance_to_the_next_conduction_band_of_its_spin_eV": 0.06, "distance_to_the_conduction_bottom_of_the_other_spin_eV": 0.11, "hole_mass_mₑ": 47, "hole_density_of_states_mass_mₑ": 22, "effective_density_of_valence_states_at_300_K_per_cm3": 2.5e+21, "valence_top_at": "X", "distance_to_the_next_valence_band_of_its_spin_eV": 0.0, "distance_to_the_valence_top_of_the_other_spin_eV": "over 3"}, "ground_state": {"method": "r²SCAN+rVV10", "program": "dft", "energy_above_hull_meV_per_atom": 29, "magnetic_order": "ferromagnetic", "kind_of_order_is_decided_in_this_method": false}, "notes_on_the_results": {"notes": ["The valence band comes within 0.02 eV of its top at Γ too.", "Holes, whose edge lies at X: 47.3 mₑ in all directions. Their band comes within 0.02 eV of that edge at Γ, where the gap counts as direct. Their density-of-states mass, that of one band with both spins which would hold as many carriers as all their valleys do, is 21.7 mₑ. Two bands of one spin meet at the edge, to within 5 meV. The other spin's edge lies about 4.50 eV lower.", "The gap of these bands, 0.44 eV, is well under HSE06's, 1.46, so their edges may be other states than the real ones, or have other shapes.", "The remaining notes are on the crystal's structure and ground state.", "The ground state's moments on plutonium are the spins alone, without the orbital moments that spin–orbit coupling brings. The real moments on plutonium, and their order, may be quite different, or they may vanish.", "The magnetic order is undecided, since the states that were compared may fill their orbitals differently."], "on_the_method": {"known_error": "We have no test on magnets or on bands as narrow as its holes', whose masses depend strongly on the functional, and whose real carriers often hop as small polarons."}}, "run_times": {"this_property": ["r²SCAN+rVV10 single point with band energies, 9 runs (10 atoms, 6×6×6 k-mesh, spin-polarised): from 13 s (bands at 10 k-points) to 46 s (bands at 49 k-points) on 16 vCPUs, summing to 5.3 min.", "BoltzTraP2, band interpolation and Boltzmann transport (10 atoms, 9 bands, 112 irreducible k-points): 8 s on 4 vCPUs (AMD EPYC).", "Together these used 85 vCPU-minutes."]}}